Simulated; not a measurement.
{"formula": "LuCu3Fe4O12", "space_group": "Im-3", "property": "electronic permittivity and Born charges", "method": {"name": "HSE06 perturbation theory, with the ions held, on the structure from r²SCAN+U (U = 2.5 eV on Fe), in its magnetic order", "program": "dft", "known_error": "In our tests of HSE06 on 15 magnetic insulators, beside four in which it gave no value or didn't finish, the electronic permittivity was typically 6% from the measured one, and no crystal's mean error was much over 10%, except in two compounds of Eu, whose values were 20 and 51% too high."}, "notes": ["The indices and the reflectance, at normal incidence, hold well below the gap and above the vibrations, and the polarisability is by Clausius and Mossotti's relation.", "Tensors have x along a and y in the plane of a and b, and a Born tensor is that of the atom at its site's listed position, with a row for each direction of the field.", "The structure's stability wasn't tested in HSE06.", "The remaining notes are on the crystal's structure and ground state.", "The measured crystal that matches it was made under high pressure, and may be only metastable at normal pressure.", "r²SCAN binds monovalent Cu in oxides too weakly against divalent Cu and the metal, by about 0.1 eV for each Cu atom in our test against measurement. So it makes Cu₂O unstable against CuO and Cu, though the real one is stable.", "In our tests on oxides, the gap in r²SCAN with a U missed measured ones by 0.5 eV on average, and was about as often too wide as too narrow.", "r²SCAN+U can choose the wrong magnetic order, or give one to a crystal that really has none."], "caution": "Some of these results are doubtful; see the notes after them.", "structure": {"cell": {"a": 7.351}, "sites": [["Lu", "2a", 0, 0, 0], ["Cu", "6b", 0, 0.5, 0.5], ["Fe", "8c", 0.25, 0.25, 0.25], ["O", "24g", 0, 0.1642, 0.3074]], "relaxed_in": "r²SCAN+U (U = 2.5 eV on Fe)", "starting_structure": "a measured one from the Crystallography Open Database"}, "values": {"electronic_permittivity": 7.86, "refractive_index": 2.8, "principal_refractive_indices": [2.804, 2.804, 2.804], "birefringence": 0.0, "reflectance_below_the_gap": 0.225, "electronic_polarisability_Å3_per_formula_unit": 33.0, "electronic_permittivity_tensor": [[7.86, 0, 0], [0, 7.86, 0], [0, 0, 7.86]], "born_charges_e": [{"site": "Lu", "mean": 4.28}, {"site": "Cu", "mean": 2.25, "tensor": [[3.66, 0, 0], [0, 1.36, 0], [0, 0, 1.73]]}, {"site": "Fe", "mean": 4.5, "tensor": [[4.5, -0.91, 0.33], [0.33, 4.5, -0.91], [-0.91, 0.33, 4.5]]}, {"site": "O", "mean": -2.42, "tensor": [[-3.07, 0, 0], [0, -1.78, 0.71], [0, 0.99, -2.4]]}]}, "ground_state": {"method": "r²SCAN+U", "program": "dft", "energy_above_hull_meV_per_atom": 43, "magnetic_order": "antiferromagnetic"}, "notes_on_the_results": {"notes": ["Where the gap without exact exchange is narrow or closed, as it is here, HSE06's electronic permittivity can be far off."]}, "run_times": {"this_property": ["HSE06 single point (40 atoms, 3×3×3 k-mesh, spin-polarised): 1.8 min on 16 vCPUs (AMD EPYC).", "HSE06 DFPT permittivity and Born charges with their ground state (40 atoms, 3×3×3 k-mesh, further k-points of its own for the field's response, spin-polarised): 16 min on 32 vCPUs (AMD EPYC).", "Together these used 9.2 vCPU-hours."]}}